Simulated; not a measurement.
{"formula": "NaFe3V3O12", "space_group": "P1", "property": "band gap", "method": {"name": "HSE06, without phonons or spin–orbit coupling", "program": "dft", "known_error": "In our tests on 44 magnetic insulators of 3d metals, HSE06 missed the measured gap, mostly an edge of absorption, by 0.7 eV on average, and was usually too wide."}, "notes": ["The least direct gap is taken within one spin.", "Coordinates of k are in the reciprocal axes of the conventional cell.", "The remaining notes are on the crystal's structure and ground state.", "r²SCAN+U can choose the wrong magnetic order, or give one to a crystal that really has none."], "caution": "The crystal's structure or ground state is in some doubt; see the notes after the results.", "structure": {"cell": {"a": 6.787, "b": 8.186, "c": 9.853, "alpha": 105.84, "beta": 104.81, "gamma": 101.88}, "sites": [["Na", "1a", -0.0124, -0.0035, -0.0015], ["Na", "1a", 0.4568, 0.9573, 0.9029], ["Fe", "1a", 0.1317, 0.5301, 0.8389], ["Fe", "1a", 0.2375, 0.2064, 0.6532], ["Fe", "1a", 0.4727, 0.2663, 0.4294], ["Fe", "1a", 0.5611, 0.6828, 0.4669], ["Fe", "1a", 0.7846, 0.743, 0.2422], ["Fe", "1a", 0.8919, 0.421, 0.0504], ["V", "1a", 0.1131, 0.7642, 0.5738], ["V", "1a", 0.2806, 0.8103, 0.1868], ["V", "1a", 0.3968, 0.3813, 0.115], ["V", "1a", 0.622, 0.5612, 0.7785], ["V", "1a", 0.7436, 0.1423, 0.7115], ["V", "1a", 0.9211, 0.1941, 0.3201], ["O", "1a", 0.0291, 0.6882, 0.1844], ["O", "1a", 0.0955, 0.6525, 0.6919], ["O", "1a", 0.1695, 0.2409, 0.4613], ["O", "1a", 0.1816, 0.4471, 0.0316], ["O", "1a", 0.2164, 0.9897, 0.685], ["O", "1a", 0.2571, 0.7883, 0.0089], ["O", "1a", 0.2806, 0.71, 0.4872], ["O", "1a", 0.3185, 0.0265, 0.2768], ["O", "1a", 0.3368, 0.1696, 0.0267], ["O", "1a", 0.3884, 0.4436, 0.7965], ["O", "1a", 0.4273, 0.4109, 0.3005], ["O", "1a", 0.5027, 0.7491, 0.2685], ["O", "1a", 0.5227, 0.1979, 0.6128], ["O", "1a", 0.5915, 0.5204, 0.5896], ["O", "1a", 0.6455, 0.4919, 0.1041], ["O", "1a", 0.6659, 0.7727, 0.8659], ["O", "1a", 0.7042, 0.9301, 0.6309], ["O", "1a", 0.7414, 0.2443, 0.4002], ["O", "1a", 0.7582, 0.1739, 0.8957], ["O", "1a", 0.839, 0.971, 0.2165], ["O", "1a", 0.8324, 0.4977, 0.8695], ["O", "1a", 0.8653, 0.7263, 0.4353], ["O", "1a", 0.9477, 0.3033, 0.2003], ["O", "1a", 0.9877, 0.2522, 0.7038]], "relaxed_in": "r²SCAN+U (U = 2.5 eV on Fe and 1 eV on V)", "starting_structure": "a measured one from the Crystallography Open Database"}, "values": {"band_gap_eV": 1.04, "gap_type": "indirect", "valence_top_at": "Γ", "conduction_bottom_at": "zone-boundary point k = (0.5, −0.5, 0)", "least_direct_gap_eV": 1.11, "least_direct_gap_at": "zone-boundary point k = (0.5, 0, −0.5)", "sizes_of_the_largest_moments_within_atomic_spheres_μB": {"Fe": 4.03, "O": 0.15}}, "ground_state": {"method": "r²SCAN+U", "program": "dft", "energy_above_hull_meV_per_atom": 13, "band_gap_eV": 0.62, "magnetic_order": "ferrimagnetic", "kind_of_order_is_decided_in_this_method": false}, "notes_on_the_results": {"notes": ["Both edges belong to the spin of the positive moments.", "The remaining notes are on the crystal's structure and ground state.", "Started from a learned potential's guess instead, DFT relaxes the crystal into another form, with space group P1 and 12.67 Å³ per atom, which is 9 meV per atom lower, and which the energy above the hull doesn't count."]}, "run_times": {"this_property": ["HSE06 single point with band energies, 2 runs (38 atoms, 18 k-points, bands at 6 k-points, spin-polarised): 1.9 to 2.6 min each on 32 vCPUs (AMD EPYC).", "PBEsol+U single point, 2 runs (38 atoms, 8 k-points, spin-polarised): 35 to 70 s each on 4 vCPUs (AMD EPYC).", "PBEsol+U search for the lowest filling of the orbitals (38 atoms, 8 k-points, spin-polarised, light settings): 3.9 min on 4 vCPUs (AMD EPYC).", "Together these used 2.8 vCPU-hours."]}}